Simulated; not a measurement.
{"material": "amorphous Al₀.₈Si₀.₂O₁.₆ on GaN", "family": "amorphous insulators on GaN and silicon carbide", "design": {"channel": "GaN", "host": "Al", "guest": "Si", "share": 0.2, "nitrogen": 0}, "what": "one periodic stack of amorphous Al₀.₈Si₀.₂O₁.₆ and GaN(0001), with two interfaces", "formula": "Al40Ga120H18N120O89Si10", "method": "Quenched from the melt with the learned potential PET-MAD, and partly relaxed in r²SCAN with the channel's inner planes held. The barriers use this stack's line-up, HSE06 edges for the channel, and dielectric-dependent PBE0 edges for the vibrating glass. The channel is two mirrored halves, whose backs are capped with hydrogen and face each other across a gap.", "check_against_measurements": {"summary": "Barriers for holes were compared with 18 photoemission values from three groups, mostly of simple oxides on GaN. A change of insulator within one group's values was 0.63 eV off, against 1.03 eV for predicting no change, but among the metal oxides alone it was hardly better than predicting no change. Barriers for electrons failed the same check (1.6 eV off, no better than no change), and oxynitrides, the interface's own dipole and the other properties are unchecked.", "properties": {"barrier for holes": {"bar": "missed, with an error in a change of 0.63 eV, where 0.5 was allowed and predicting no change gives 1.03", "least_change_taken_as_resolved": "0.65 eV"}}, "failed": {"barrier for electrons": "an error in a change of 1.63 eV, against a bar of 0.50 and 1.60 for predicting no change"}}, "caveats": ["The hybrid's gaps of these glasses can miss those of real films by about 2 eV either way. Silica's is 9.9 eV against a measured 8.9 (Afanas'ev and Stesmans, 2000), and MgO's barriers on GaN are 2.3 eV for holes and 0.1 for electrons, against a measured 1.2 and 2.8 (Supardan and colleagues, 2019)."], "caution": "Some of these results are doubtful; see the notes after them.", "against_photoemission": "This very pair wasn't compared. In the check's Al₂O₃ on GaN, the insulator's conduction edge over the channel's valence edge is 0.13 eV above the median of 3 series of measurements (whose values span 0.8 eV), and the barrier for holes is within 0.1 eV of the median of 2 series of measurements (whose values span 0.8 eV). This design may miss by another amount.", "quench_ps": 13.8, "barriers_ev": {"electrons": 3.56, "holes": 0.819}, "r2scan_gap_at_one_k_point_ev": 1.099, "largest_force_left_ev_angstrom": 0.094, "structure_from_learned_potential": {"lattice_angstrom": [[9.567, 5.524, 0.0], [-9.567, 5.524, 0.0], [0.0, 0.0, 48.11]], "sites_fractional": [["Ga", 0.9963, 0.5012, 0.5815], ["Ga", 0.168, 0.8413, 0.5836], ["Ga", 0.998, 0.0016, 0.5807], ["Ga", 0.17, 0.3433, 0.5835], ["Ga", 0.3351, 0.6746, 0.5796], ["Ga", 0.3353, 0.17, 0.5842], ["Ga", 0.495, 0.4973, 0.5816], ["Ga", 0.6657, 0.8397, 0.5838], ["Ga", 0.4969, 0.9974, 0.5847], ["Ga", 0.662, 0.3367, 0.5833], ["Ga", 0.8343, 0.6701, 0.5813], ["Ga", 0.8374, 0.1746, 0.5815], ["N", 0.1632, 0.6716, 0.5706], ["N", 0.3347, 0.0028, 0.5699], ["N", 0.1676, 0.1723, 0.5717], ["N", 0.3316, 0.5049, 0.568], ["N", 0.5042, 0.8403, 0.5685], ["N", 0.4981, 0.3327, 0.5686], ["N", 0.6654, 0.6707, 0.5714], ["N", 0.8316, 0.0038, 0.5691], ["N", 0.6647, 0.1686, 0.572], ["N", 0.8293, 0.501, 0.569], ["N", 0.0008, 0.8361, 0.5688], ["N", 0.0031, 0.3388, 0.5687], ["Ga", 0.1659, 0.6676, 0.5292], ["Ga", 0.3339, 0.0004, 0.5295], ["Ga", 0.1679, 0.1683, 0.5297], ["Ga", 0.3327, 0.4999, 0.5284], ["Ga", 0.5014, 0.8351, 0.5286], ["Ga", 0.4997, 0.3327, 0.5288], ["Ga", 0.6661, 0.6674, 0.5296], ["Ga", 0.8325, 1.0, 0.5288], ["Ga", 0.6656, 0.1665, 0.5299], ["Ga", 0.8323, 0.4995, 0.5287], ["Ga", 0.0007, 0.8334, 0.5286], ["Ga", 0.0011, 0.334, 0.5286], ["N", 0.0, 0.5, 0.5159], ["N", 0.1667, 0.8333, 0.5159], ["N", 0.0, 0.0, 0.5159], ["N", 0.1667, 0.3333, 0.5159], ["N", 0.3333, 0.6667, 0.5159], ["N", 0.3333, 0.1667, 0.5159], ["N", 0.5, 0.5, 0.5159], ["N", 0.6667, 0.8333, 0.5159], ["N", 0.5, 0.0, 0.5159], ["N", 0.6667, 0.3333, 0.5159], ["N", 0.8333, 0.6667, 0.5159], ["N", 0.8333, 0.1667, 0.5159], ["Ga", 0.0, 0.5, 0.4752], ["Ga", 0.1667, 0.8333, 0.4752], ["Ga", 0.0, 0.0, 0.4752], ["Ga", 0.1667, 0.3333, 0.4752], ["Ga", 0.3333, 0.6667, 0.4752], ["Ga", 0.3333, 0.1667, 0.4752], ["Ga", 0.5, 0.5, 0.4752], ["Ga", 0.6667, 0.8333, 0.4752], ["Ga", 0.5, 0.0, 0.4752], ["Ga", 0.6667, 0.3333, 0.4752], ["Ga", 0.8333, 0.6667, 0.4752], ["Ga", 0.8333, 0.1667, 0.4752], ["N", 0.1667, 0.6667, 0.4619], ["N", 0.3333, 1.0, 0.4619], ["N", 0.1667, 0.1667, 0.4619], ["N", 0.3333, 0.5, 0.4619], ["N", 0.5, 0.8333, 0.4619], ["N", 0.5, 0.3333, 0.4619], ["N", 0.6667, 0.6667, 0.4619], ["N", 0.8333, 1.0, 0.4619], ["N", 0.6667, 0.1667, 0.4619], ["N", 0.8333, 0.5, 0.4619], ["N", 0.0, 0.8333, 0.4619], ["N", 1.0, 0.3333, 0.4619], ["Ga", 0.1667, 0.6667, 0.4212], ["Ga", 0.3333, 1.0, 0.4212], ["Ga", 0.1667, 0.1667, 0.4212], ["Ga", 0.3333, 0.5, 0.4212], ["Ga", 0.5, 0.8333, 0.4212], ["Ga", 0.5, 0.3333, 0.4212], ["Ga", 0.6667, 0.6667, 0.4212], ["Ga", 0.8333, 1.0, 0.4212], ["Ga", 0.6667, 0.1667, 0.4212], ["Ga", 0.8333, 0.5, 0.4212], ["Ga", 0.0, 0.8333, 0.4212], ["Ga", 1.0, 0.3333, 0.4212], ["N", 0.0, 0.5, 0.4079], ["N", 0.1667, 0.8333, 0.4079], ["N", 0.0, 0.0, 0.4079], ["N", 0.1667, 0.3333, 0.4079], ["N", 0.3333, 0.6667, 0.4079], ["N", 0.3333, 0.1667, 0.4079], ["N", 0.5, 0.5, 0.4079], ["N", 0.6667, 0.8333, 0.4079], ["N", 0.5, 0.0, 0.4079], ["N", 0.6667, 0.3333, 0.4079], ["N", 0.8333, 0.6667, 0.4079], ["N", 0.8333, 0.1667, 0.4079], ["Ga", 0.0, 0.5, 0.3673], ["Ga", 0.1667, 0.8333, 0.3673], ["Ga", 0.0, 0.0, 0.3673], ["Ga", 0.1667, 0.3333, 0.3673], ["Ga", 0.3333, 0.6667, 0.3673], ["Ga", 0.3333, 0.1667, 0.3673], ["Ga", 0.5, 0.5, 0.3673], ["Ga", 0.6667, 0.8333, 0.3673], ["Ga", 0.5, 0.0, 0.3673], ["Ga", 0.6667, 0.3333, 0.3673], ["Ga", 0.8333, 0.6667, 0.3673], ["Ga", 0.8333, 0.1667, 0.3673], ["N", 0.1667, 0.6667, 0.354], ["N", 0.3333, 1.0, 0.354], ["N", 0.1667, 0.1667, 0.354], ["N", 0.3333, 0.5, 0.354], ["N", 0.5, 0.8333, 0.354], ["N", 0.5, 0.3333, 0.354], ["N", 0.6667, 0.6667, 0.354], ["N", 0.8333, 1.0, 0.354], ["N", 0.6667, 0.1667, 0.354], ["N", 0.8333, 0.5, 0.354], ["N", 0.0, 0.8333, 0.354], ["N", 1.0, 0.3333, 0.354], ["H", 0.3333, 1.0, 0.3328], ["H", 0.1667, 0.1667, 0.3328], ["H", 0.3333, 0.5, 0.3328], ["H", 0.5, 0.8333, 0.3328], ["H", 0.6667, 0.6667, 0.3328], ["H", 0.6667, 0.1667, 0.3328], ["H", 0.8333, 0.5, 0.3328], ["H", 0.0, 0.8333, 0.3328], ["H", 1.0, 0.3333, 0.3328], ["Ga", 0.9999, 0.5012, 0.9994], ["Ga", 0.1738, 0.8415, 0.9986], ["Ga", 0.0036, 0.0024, 0.0035], ["Ga", 0.165, 0.3384, 0.0021], ["Ga", 0.3446, 0.6669, 0.9993], ["Ga", 0.3384, 0.1771, 0.0021], ["Ga", 0.5042, 0.5125, 0.9949], ["Ga", 0.6694, 0.8367, 0.0023], ["Ga", 0.4988, 0.9954, 0.9987], ["Ga", 0.6715, 0.3382, 0.9999], ["Ga", 0.837, 0.6695, 0.003], ["Ga", 0.8369, 0.1687, 0.0014], ["N", 0.1739, 0.671, 0.0107], ["N", 0.341, 0.0086, 0.0131], ["N", 0.1688, 0.1704, 0.0144], ["N", 0.3361, 0.4971, 0.0135], ["N", 0.5041, 0.8386, 0.0145], ["N", 0.5071, 0.3434, 0.0127], ["N", 0.6669, 0.6695, 0.0132], ["N", 0.8363, 0.0026, 0.0149], ["N", 0.6658, 0.1659, 0.0109], ["N", 0.8355, 0.5009, 0.0146], ["N", 0.0066, 0.8368, 0.0137], ["N", 0.9987, 0.3348, 0.0149], ["Ga", 0.1679, 0.6671, 0.0528], ["Ga", 0.3347, 0.001, 0.0539], ["Ga", 0.1674, 0.1678, 0.0548], ["Ga", 0.335, 0.4998, 0.0538], ["Ga", 0.5001, 0.8341, 0.0544], ["Ga", 0.5017, 0.3362, 0.0533], ["Ga", 0.665, 0.6656, 0.0539], ["Ga", 0.8333, 0.0003, 0.055], ["Ga", 0.6658, 0.1663, 0.0533], ["Ga", 0.8337, 0.4992, 0.0545], ["Ga", 0.0015, 0.8335, 0.0545], ["Ga", 0.9999, 0.3338, 0.0547], ["N", 0.0, 0.5, 0.0673], ["N", 0.1667, 0.8333, 0.0673], ["N", 0.0, 0.0, 0.0673], ["N", 0.1667, 0.3333, 0.0673], ["N", 0.3333, 0.6667, 0.0673], ["N", 0.3333, 0.1667, 0.0673], ["N", 0.5, 0.5, 0.0673], ["N", 0.6667, 0.8333, 0.0673], ["N", 0.5, 0.0, 0.0673], ["N", 0.6667, 0.3333, 0.0673], ["N", 0.8333, 0.6667, 0.0673], ["N", 0.8333, 0.1667, 0.0673], ["Ga", 0.0, 0.5, 0.108], ["Ga", 0.1667, 0.8333, 0.108], ["Ga", 0.0, 0.0, 0.108], ["Ga", 0.1667, 0.3333, 0.108], ["Ga", 0.3333, 0.6667, 0.108], ["Ga", 0.3333, 0.1667, 0.108], ["Ga", 0.5, 0.5, 0.108], ["Ga", 0.6667, 0.8333, 0.108], ["Ga", 0.5, 0.0, 0.108], ["Ga", 0.6667, 0.3333, 0.108], ["Ga", 0.8333, 0.6667, 0.108], ["Ga", 0.8333, 0.1667, 0.108], ["N", 0.1667, 0.6667, 0.1213], ["N", 0.3333, 1.0, 0.1213], ["N", 0.1667, 0.1667, 0.1213], ["N", 0.3333, 0.5, 0.1213], ["N", 0.5, 0.8333, 0.1213], ["N", 0.5, 0.3333, 0.1213], ["N", 0.6667, 0.6667, 0.1213], ["N", 0.8333, 1.0, 0.1213], ["N", 0.6667, 0.1667, 0.1213], ["N", 0.8333, 0.5, 0.1213], ["N", 0.0, 0.8333, 0.1213], ["N", 1.0, 0.3333, 0.1213], ["Ga", 0.1667, 0.6667, 0.162], ["Ga", 0.3333, 1.0, 0.162], ["Ga", 0.1667, 0.1667, 0.162], ["Ga", 0.3333, 0.5, 0.162], ["Ga", 0.5, 0.8333, 0.162], ["Ga", 0.5, 0.3333, 0.162], ["Ga", 0.6667, 0.6667, 0.162], ["Ga", 0.8333, 1.0, 0.162], ["Ga", 0.6667, 0.1667, 0.162], ["Ga", 0.8333, 0.5, 0.162], ["Ga", 0.0, 0.8333, 0.162], ["Ga", 1.0, 0.3333, 0.162], ["N", 0.0, 0.5, 0.1753], ["N", 0.1667, 0.8333, 0.1753], ["N", 0.0, 0.0, 0.1753], ["N", 0.1667, 0.3333, 0.1753], ["N", 0.3333, 0.6667, 0.1753], ["N", 0.3333, 0.1667, 0.1753], ["N", 0.5, 0.5, 0.1753], ["N", 0.6667, 0.8333, 0.1753], ["N", 0.5, 0.0, 0.1753], ["N", 0.6667, 0.3333, 0.1753], ["N", 0.8333, 0.6667, 0.1753], ["N", 0.8333, 0.1667, 0.1753], ["Ga", 0.0, 0.5, 0.2159], ["Ga", 0.1667, 0.8333, 0.2159], ["Ga", 0.0, 0.0, 0.2159], ["Ga", 0.1667, 0.3333, 0.2159], ["Ga", 0.3333, 0.6667, 0.2159], ["Ga", 0.3333, 0.1667, 0.2159], ["Ga", 0.5, 0.5, 0.2159], ["Ga", 0.6667, 0.8333, 0.2159], ["Ga", 0.5, 0.0, 0.2159], ["Ga", 0.6667, 0.3333, 0.2159], ["Ga", 0.8333, 0.6667, 0.2159], ["Ga", 0.8333, 0.1667, 0.2159], ["N", 0.1667, 0.6667, 0.2292], ["N", 0.3333, 1.0, 0.2292], ["N", 0.1667, 0.1667, 0.2292], ["N", 0.3333, 0.5, 0.2292], ["N", 0.5, 0.8333, 0.2292], ["N", 0.5, 0.3333, 0.2292], ["N", 0.6667, 0.6667, 0.2292], ["N", 0.8333, 1.0, 0.2292], ["N", 0.6667, 0.1667, 0.2292], ["N", 0.8333, 0.5, 0.2292], ["N", 0.0, 0.8333, 0.2292], ["N", 1.0, 0.3333, 0.2292], ["H", 0.3333, 1.0, 0.2504], ["H", 0.1667, 0.1667, 0.2504], ["H", 0.3333, 0.5, 0.2504], ["H", 0.5, 0.8333, 0.2504], ["H", 0.6667, 0.6667, 0.2504], ["H", 0.6667, 0.1667, 0.2504], ["H", 0.8333, 0.5, 0.2504], ["H", 0.0, 0.8333, 0.2504], ["H", 1.0, 0.3333, 0.2504], ["O", 0.8902, 0.9766, 0.7713], ["Si", 0.8272, 0.3495, 0.7875], ["O", 0.327, 0.5006, 0.83], ["O", 0.6756, 0.6323, 0.8868], ["O", 0.1321, 0.3271, 0.9636], ["O", 0.3236, 0.9201, 0.7225], ["O", 0.5007, 0.1744, 0.8192], ["Al", 0.9374, 0.9814, 0.6892], ["O", 0.5361, 0.7275, 0.7973], ["O", 0.2544, 0.625, 0.8661], ["Si", 0.7285, 0.5243, 0.9487], ["Al", 0.9817, 0.3286, 0.9473], ["Al", 0.9863, 0.27, 0.8792], ["O", 0.3876, 0.5946, 0.7476], ["O", 0.4081, 0.9835, 0.7708], ["O", 0.789, 0.9265, 0.7107], ["Al", 0.4903, 0.0319, 0.8044], ["O", 0.3063, 0.9249, 0.9124], ["O", 0.5695, 0.4842, 0.8201], ["O", 0.6557, 0.3843, 0.8641], ["Si", 0.2842, 0.5493, 0.7214], ["Al", 0.9855, 0.7824, 0.7019], ["Al", 0.0029, 0.3476, 0.6368], ["Al", 0.6842, 0.3217, 0.7327], ["O", 0.9601, 0.8441, 0.6695], ["O", 0.8936, 0.2484, 0.7903], ["O", 0.4527, 0.1342, 0.9479], ["Al", 0.6066, 0.8346, 0.7039], ["O", 0.8359, 0.6583, 0.9658], ["Al", 0.0082, 0.7581, 0.8397], ["O", 0.4776, 0.1356, 0.6617], ["O", 0.4354, 0.4444, 0.6168], ["O", 0.1634, 0.8802, 0.622], ["O", 0.1281, 0.4932, 0.731], ["O", 0.8833, 0.1836, 0.6192], ["O", 0.6959, 0.274, 0.7663], ["Al", 0.5627, 0.7035, 0.8844], ["Al", 0.5962, 0.1077, 0.6808], ["Al", 0.5003, 0.8182, 0.6409], ["O", 0.1693, 0.0534, 0.8766], ["Al", 0.8469, 0.0209, 0.6335], ["Al", 0.4674, 0.5249, 0.6822], ["Al", 0.53, 0.325, 0.8352], ["O", 0.4566, 0.9155, 0.9591], ["O", 0.9999, 0.8347, 0.9029], ["O", 0.756, 0.2493, 0.673], ["Si", 0.29, 0.5013, 0.8621], ["Al", 0.4961, 0.2926, 0.6432], ["O", 0.3319, 0.2497, 0.9651], ["Al", 0.9942, 0.8368, 0.6341], ["Al", 0.3487, 0.5254, 0.6309], ["O", 0.0035, 0.0371, 0.9647], ["Al", 0.0291, 0.9636, 0.7903], ["O", 0.5695, 0.7433, 0.8485], ["O", 0.9606, 0.4541, 0.9636], ["O", 0.6846, 0.7273, 0.753], ["O", 0.8712, 0.6699, 0.6199], ["O", 0.5734, 0.9269, 0.6755], ["Al", 0.2371, 0.9134, 0.756], ["Al", 0.009, 0.0075, 0.8981], ["Al", 0.3428, 0.9935, 0.6404], ["O", 0.7838, 0.9764, 0.8268], ["O", 0.9489, 0.459, 0.619], ["O", 0.5498, 0.7972, 0.9115], ["O", 0.6588, 0.3712, 0.6218], ["O", 0.9045, 0.3352, 0.8602], ["Al", 0.5035, 0.5927, 0.8223], ["O", 0.4567, 0.6424, 0.6574], ["Al", 0.2573, 0.7453, 0.8421], ["O", 0.9083, 0.6123, 0.8623], ["O", 0.2096, 0.9037, 0.9628], ["O", 0.0183, 0.4053, 0.6708], ["Al", 0.8262, 0.5029, 0.6339], ["O", 0.5593, 0.4889, 0.9571], ["Al", 0.2561, 0.234, 0.8826], ["O", 0.5958, 0.6643, 0.7024], ["O", 0.0907, 0.7049, 0.705], ["Al", 0.853, 0.8703, 0.7403], ["Al", 0.4975, 0.9959, 0.7398], ["Al", 0.587, 0.8661, 0.8223], ["O", 0.1551, 0.1698, 0.9158], ["O", 0.8063, 0.4155, 0.8155], ["O", 0.7839, 0.5354, 0.9181], ["O", 0.673, 0.8841, 0.623], ["O", 0.9762, 0.2893, 0.9139], ["O", 0.8644, 0.9788, 0.9192], ["Al", 0.8209, 0.07, 0.7933], ["Al", 0.5332, 0.7329, 0.7614], ["O", 0.9784, 0.7859, 0.8026], ["Si", 0.8796, 0.3997, 0.6832], ["O", 0.1107, 0.6692, 0.8195], ["O", 0.556, 0.8748, 0.7374], ["O", 0.4065, 0.3087, 0.8624], ["O", 0.285, 0.8658, 0.6682], ["Al", 0.1622, 0.1963, 0.9506], ["O", 0.4249, 0.8755, 0.8271], ["O", 0.4197, 0.5285, 0.8834], ["O", 0.8484, 0.1519, 0.9617], ["O", 0.1733, 0.3396, 0.8722], ["O", 0.9174, 0.8507, 0.8523], ["O", 0.6142, 0.4275, 0.7282], ["O", 0.9353, 0.5018, 0.7706], ["O", 0.9264, 0.0832, 0.6647], ["O", 0.1218, 0.7314, 0.758], ["O", 0.6621, 0.354, 0.9596], ["Al", 0.5259, 0.8017, 0.9459], ["O", 0.1695, 0.3939, 0.6221], ["O", 0.4388, 0.6595, 0.9685], ["O", 0.3104, 0.4536, 0.7001], ["O", 0.6344, 0.005, 0.7949], ["O", 0.8656, 0.4208, 0.7172], ["O", 0.1772, 0.8349, 0.8575], ["O", 0.0396, 0.0672, 0.8184], ["O", 0.4707, 0.3325, 0.9144], ["Al", 0.8256, 0.4291, 0.8521], ["Si", 0.9249, 0.9937, 0.8425], ["Al", 0.6703, 0.6005, 0.7283], ["O", 0.9523, 0.9566, 0.6182], ["Al", 0.0275, 0.664, 0.7893], ["Al", 0.8506, 0.6691, 0.8919], ["Si", 0.851, 0.0097, 0.9503], ["O", 0.5935, 0.1416, 0.7178], ["O", 0.1632, 0.0031, 0.7683], ["Al", 0.551, 0.4397, 0.884], ["Si", 0.4838, 0.2977, 0.9462], ["O", 0.9498, 0.0882, 0.8707], ["O", 0.3312, 0.7009, 0.7033], ["O", 0.0225, 0.9492, 0.7171], ["Si", 0.3499, 0.9667, 0.9439], ["O", 0.361, 0.1544, 0.6216], ["O", 0.5025, 0.406, 0.6677], ["O", 0.8575, 0.5221, 0.669], ["O", 0.4602, 0.9488, 0.6225], ["Al", 0.0237, 0.5628, 0.737], ["O", 0.7021, 0.8825, 0.9634], ["Al", 0.1788, 0.9087, 0.8891], ["O", 0.3669, 0.682, 0.6167], ["O", 0.855, 0.7015, 0.7263], ["Si", 0.261, 0.7965, 0.6981]]}, "structure_after_r2scan": {"lattice_angstrom": [[9.567, 5.524, 0.0], [-9.567, 5.524, 0.0], [0.0, 0.0, 48.11]], "sites_fractional": [["Ga", 0.9953, 0.4979, 0.5819], ["Ga", 0.1669, 0.8387, 0.5838], ["Ga", 0.9973, 0.9984, 0.5815], ["Ga", 0.1699, 0.3408, 0.5837], ["Ga", 0.3343, 0.6715, 0.5801], ["Ga", 0.336, 0.1677, 0.585], ["Ga", 0.4936, 0.4944, 0.5816], ["Ga", 0.665, 0.8369, 0.5841], ["Ga", 0.4954, 0.9935, 0.5852], ["Ga", 0.6609, 0.3326, 0.5835], ["Ga", 0.8334, 0.6666, 0.5818], ["Ga", 0.8369, 0.1708, 0.5821], ["N", 0.1624, 0.6689, 0.5707], ["N", 0.3339, 0.0001, 0.57], ["N", 0.1674, 0.1693, 0.572], ["N", 0.3302, 0.5025, 0.5677], ["N", 0.5033, 0.8371, 0.5686], ["N", 0.4979, 0.3299, 0.5687], ["N", 0.665, 0.6681, 0.5715], ["N", 0.8314, 0.0009, 0.5693], ["N", 0.6642, 0.165, 0.5721], ["N", 0.8284, 0.4979, 0.5691], ["N", 0.9998, 0.8332, 0.5689], ["N", 0.002, 0.3355, 0.5689], ["Ga", 0.1658, 0.6674, 0.5295], ["Ga", 0.3339, 0.0002, 0.5298], ["Ga", 0.1679, 0.1679, 0.5301], ["Ga", 0.3325, 0.4998, 0.5284], ["Ga", 0.5013, 0.8349, 0.5288], ["Ga", 0.4996, 0.3322, 0.529], ["Ga", 0.6662, 0.6673, 0.5298], ["Ga", 0.8325, 0.9998, 0.529], ["Ga", 0.6655, 0.166, 0.5302], ["Ga", 0.8322, 0.4992, 0.5289], ["Ga", 0.0006, 0.8332, 0.5288], ["Ga", 0.0009, 0.3337, 0.5289], ["N", 0.0, 0.5, 0.5159], ["N", 0.1667, 0.8333, 0.5159], ["N", 0.0, 0.0, 0.5159], ["N", 0.1667, 0.3333, 0.5159], ["N", 0.3333, 0.6667, 0.5159], ["N", 0.3333, 0.1667, 0.5159], ["N", 0.5, 0.5, 0.5159], ["N", 0.6667, 0.8333, 0.5159], ["N", 0.5, 0.0, 0.5159], ["N", 0.6667, 0.3333, 0.5159], ["N", 0.8333, 0.6667, 0.5159], ["N", 0.8333, 0.1667, 0.5159], ["Ga", 0.0, 0.5, 0.4752], ["Ga", 0.1667, 0.8333, 0.4752], ["Ga", 0.0, 0.0, 0.4752], ["Ga", 0.1667, 0.3333, 0.4752], ["Ga", 0.3333, 0.6667, 0.4752], ["Ga", 0.3333, 0.1667, 0.4752], ["Ga", 0.5, 0.5, 0.4752], ["Ga", 0.6667, 0.8333, 0.4752], ["Ga", 0.5, 0.0, 0.4752], ["Ga", 0.6667, 0.3333, 0.4752], ["Ga", 0.8333, 0.6667, 0.4752], ["Ga", 0.8333, 0.1667, 0.4752], ["N", 0.1667, 0.6667, 0.4619], ["N", 0.3333, 1.0, 0.4619], ["N", 0.1667, 0.1667, 0.4619], ["N", 0.3333, 0.5, 0.4619], ["N", 0.5, 0.8333, 0.4619], ["N", 0.5, 0.3333, 0.4619], ["N", 0.6667, 0.6667, 0.4619], ["N", 0.8333, 1.0, 0.4619], ["N", 0.6667, 0.1667, 0.4619], ["N", 0.8333, 0.5, 0.4619], ["N", 0.0, 0.8333, 0.4619], ["N", 1.0, 0.3333, 0.4619], ["Ga", 0.1667, 0.6667, 0.4212], ["Ga", 0.3333, 1.0, 0.4212], ["Ga", 0.1667, 0.1667, 0.4212], ["Ga", 0.3333, 0.5, 0.4212], ["Ga", 0.5, 0.8333, 0.4212], ["Ga", 0.5, 0.3333, 0.4212], ["Ga", 0.6667, 0.6667, 0.4212], ["Ga", 0.8333, 1.0, 0.4212], ["Ga", 0.6667, 0.1667, 0.4212], ["Ga", 0.8333, 0.5, 0.4212], ["Ga", 0.0, 0.8333, 0.4212], ["Ga", 1.0, 0.3333, 0.4212], ["N", 0.0, 0.5, 0.4079], ["N", 0.1667, 0.8333, 0.4079], ["N", 0.0, 0.0, 0.4079], ["N", 0.1667, 0.3333, 0.4079], ["N", 0.3333, 0.6667, 0.4079], ["N", 0.3333, 0.1667, 0.4079], ["N", 0.5, 0.5, 0.4079], ["N", 0.6667, 0.8333, 0.4079], ["N", 0.5, 0.0, 0.4079], ["N", 0.6667, 0.3333, 0.4079], ["N", 0.8333, 0.6667, 0.4079], ["N", 0.8333, 0.1667, 0.4079], ["Ga", 0.0, 0.5, 0.3673], ["Ga", 0.1667, 0.8333, 0.3673], ["Ga", 0.0, 0.0, 0.3673], ["Ga", 0.1667, 0.3333, 0.3673], ["Ga", 0.3333, 0.6667, 0.3673], ["Ga", 0.3333, 0.1667, 0.3673], ["Ga", 0.5, 0.5, 0.3673], ["Ga", 0.6667, 0.8333, 0.3673], ["Ga", 0.5, 0.0, 0.3673], ["Ga", 0.6667, 0.3333, 0.3673], ["Ga", 0.8333, 0.6667, 0.3673], ["Ga", 0.8333, 0.1667, 0.3673], ["N", 0.1667, 0.6667, 0.354], ["N", 0.3333, 1.0, 0.354], ["N", 0.1667, 0.1667, 0.354], ["N", 0.3333, 0.5, 0.354], ["N", 0.5, 0.8333, 0.354], ["N", 0.5, 0.3333, 0.354], ["N", 0.6667, 0.6667, 0.354], ["N", 0.8333, 1.0, 0.354], ["N", 0.6667, 0.1667, 0.354], ["N", 0.8333, 0.5, 0.354], ["N", 0.0, 0.8333, 0.354], ["N", 1.0, 0.3333, 0.354], ["H", 0.3333, 1.0, 0.3328], ["H", 0.1667, 0.1667, 0.3328], ["H", 0.3333, 0.5, 0.3328], ["H", 0.5, 0.8333, 0.3328], ["H", 0.6667, 0.6667, 0.3328], ["H", 0.6667, 0.1667, 0.3328], ["H", 0.8333, 0.5, 0.3328], ["H", 0.0, 0.8333, 0.3328], ["H", 1.0, 0.3333, 0.3328], ["Ga", 0.9992, 0.4983, 0.9988], ["Ga", 0.1713, 0.8378, 0.9987], ["Ga", 0.0022, 0.0001, 0.0032], ["Ga", 0.1636, 0.3347, 0.0016], ["Ga", 0.3436, 0.6636, 0.9997], ["Ga", 0.3367, 0.1743, 0.002], ["Ga", 0.5015, 0.5143, 0.9936], ["Ga", 0.6672, 0.8342, 0.0022], ["Ga", 0.496, 0.9927, 0.9982], ["Ga", 0.6695, 0.3354, 0.0005], ["Ga", 0.8343, 0.6661, 0.0027], ["Ga", 0.8351, 0.1659, 0.0012], ["N", 0.1727, 0.6682, 0.0108], ["N", 0.3387, 0.0057, 0.0131], ["N", 0.1675, 0.1678, 0.0144], ["N", 0.3332, 0.4934, 0.0137], ["N", 0.5023, 0.8366, 0.0145], ["N", 0.505, 0.3412, 0.0126], ["N", 0.6652, 0.6672, 0.0131], ["N", 0.8351, 0.0004, 0.0149], ["N", 0.6641, 0.1629, 0.0111], ["N", 0.8353, 0.4984, 0.0144], ["N", 0.0042, 0.8338, 0.0136], ["N", 0.9976, 0.3319, 0.0147], ["Ga", 0.1677, 0.6666, 0.0526], ["Ga", 0.3346, 0.0009, 0.0537], ["Ga", 0.1673, 0.1677, 0.0546], ["Ga", 0.3345, 0.4989, 0.0537], ["Ga", 0.4999, 0.8341, 0.0544], ["Ga", 0.5013, 0.3362, 0.053], ["Ga", 0.6646, 0.6651, 0.0536], ["Ga", 0.8332, 0.0001, 0.0549], ["Ga", 0.6654, 0.1657, 0.0532], ["Ga", 0.8338, 0.4991, 0.0543], ["Ga", 0.0011, 0.8332, 0.0542], ["Ga", 0.9999, 0.3336, 0.0544], ["N", 0.0, 0.5, 0.0673], ["N", 0.1667, 0.8333, 0.0673], ["N", 0.0, 0.0, 0.0673], ["N", 0.1667, 0.3333, 0.0673], ["N", 0.3333, 0.6667, 0.0673], ["N", 0.3333, 0.1667, 0.0673], ["N", 0.5, 0.5, 0.0673], ["N", 0.6667, 0.8333, 0.0673], ["N", 0.5, 0.0, 0.0673], ["N", 0.6667, 0.3333, 0.0673], ["N", 0.8333, 0.6667, 0.0673], ["N", 0.8333, 0.1667, 0.0673], ["Ga", 0.0, 0.5, 0.108], ["Ga", 0.1667, 0.8333, 0.108], ["Ga", 0.0, 0.0, 0.108], ["Ga", 0.1667, 0.3333, 0.108], ["Ga", 0.3333, 0.6667, 0.108], ["Ga", 0.3333, 0.1667, 0.108], ["Ga", 0.5, 0.5, 0.108], ["Ga", 0.6667, 0.8333, 0.108], ["Ga", 0.5, 0.0, 0.108], ["Ga", 0.6667, 0.3333, 0.108], ["Ga", 0.8333, 0.6667, 0.108], ["Ga", 0.8333, 0.1667, 0.108], ["N", 0.1667, 0.6667, 0.1213], ["N", 0.3333, 1.0, 0.1213], ["N", 0.1667, 0.1667, 0.1213], ["N", 0.3333, 0.5, 0.1213], ["N", 0.5, 0.8333, 0.1213], ["N", 0.5, 0.3333, 0.1213], ["N", 0.6667, 0.6667, 0.1213], ["N", 0.8333, 1.0, 0.1213], ["N", 0.6667, 0.1667, 0.1213], ["N", 0.8333, 0.5, 0.1213], ["N", 0.0, 0.8333, 0.1213], ["N", 1.0, 0.3333, 0.1213], ["Ga", 0.1667, 0.6667, 0.162], ["Ga", 0.3333, 1.0, 0.162], ["Ga", 0.1667, 0.1667, 0.162], ["Ga", 0.3333, 0.5, 0.162], ["Ga", 0.5, 0.8333, 0.162], ["Ga", 0.5, 0.3333, 0.162], ["Ga", 0.6667, 0.6667, 0.162], ["Ga", 0.8333, 1.0, 0.162], ["Ga", 0.6667, 0.1667, 0.162], ["Ga", 0.8333, 0.5, 0.162], ["Ga", 0.0, 0.8333, 0.162], ["Ga", 1.0, 0.3333, 0.162], ["N", 0.0, 0.5, 0.1753], ["N", 0.1667, 0.8333, 0.1753], ["N", 0.0, 0.0, 0.1753], ["N", 0.1667, 0.3333, 0.1753], ["N", 0.3333, 0.6667, 0.1753], ["N", 0.3333, 0.1667, 0.1753], ["N", 0.5, 0.5, 0.1753], ["N", 0.6667, 0.8333, 0.1753], ["N", 0.5, 0.0, 0.1753], ["N", 0.6667, 0.3333, 0.1753], ["N", 0.8333, 0.6667, 0.1753], ["N", 0.8333, 0.1667, 0.1753], ["Ga", 0.0, 0.5, 0.2159], ["Ga", 0.1667, 0.8333, 0.2159], ["Ga", 0.0, 0.0, 0.2159], ["Ga", 0.1667, 0.3333, 0.2159], ["Ga", 0.3333, 0.6667, 0.2159], ["Ga", 0.3333, 0.1667, 0.2159], ["Ga", 0.5, 0.5, 0.2159], ["Ga", 0.6667, 0.8333, 0.2159], ["Ga", 0.5, 0.0, 0.2159], ["Ga", 0.6667, 0.3333, 0.2159], ["Ga", 0.8333, 0.6667, 0.2159], ["Ga", 0.8333, 0.1667, 0.2159], ["N", 0.1667, 0.6667, 0.2292], ["N", 0.3333, 1.0, 0.2292], ["N", 0.1667, 0.1667, 0.2292], ["N", 0.3333, 0.5, 0.2292], ["N", 0.5, 0.8333, 0.2292], ["N", 0.5, 0.3333, 0.2292], ["N", 0.6667, 0.6667, 0.2292], ["N", 0.8333, 1.0, 0.2292], ["N", 0.6667, 0.1667, 0.2292], ["N", 0.8333, 0.5, 0.2292], ["N", 0.0, 0.8333, 0.2292], ["N", 1.0, 0.3333, 0.2292], ["H", 0.3333, 1.0, 0.2504], ["H", 0.1667, 0.1667, 0.2504], ["H", 0.3333, 0.5, 0.2504], ["H", 0.5, 0.8333, 0.2504], ["H", 0.6667, 0.6667, 0.2504], ["H", 0.6667, 0.1667, 0.2504], ["H", 0.8333, 0.5, 0.2504], ["H", 0.0, 0.8333, 0.2504], ["H", 1.0, 0.3333, 0.2504], ["O", 0.8784, 0.9501, 0.7723], ["Si", 0.8192, 0.3226, 0.788], ["O", 0.3104, 0.4753, 0.8302], ["O", 0.6588, 0.6008, 0.8868], ["O", 0.133, 0.3206, 0.963], ["O", 0.3146, 0.8974, 0.7229], ["O", 0.4822, 0.1429, 0.8197], ["Al", 0.9314, 0.9654, 0.6907], ["O", 0.519, 0.6975, 0.7974], ["O", 0.2359, 0.5976, 0.8669], ["Si", 0.7254, 0.5156, 0.9485], ["Al", 0.983, 0.3238, 0.9467], ["Al", 0.9688, 0.2413, 0.8792], ["O", 0.378, 0.5674, 0.7464], ["O", 0.3955, 0.9546, 0.7715], ["O", 0.78, 0.9051, 0.7115], ["Al", 0.4757, 0.0019, 0.8052], ["O", 0.3034, 0.9223, 0.9123], ["O", 0.5483, 0.4507, 0.8186], ["O", 0.6405, 0.3554, 0.8631], ["Si", 0.2752, 0.5271, 0.7202], ["Al", 0.977, 0.7627, 0.7026], ["Al", 1.0, 0.3424, 0.6369], ["Al", 0.6749, 0.2985, 0.7337], ["O", 0.9573, 0.831, 0.6702], ["O", 0.8817, 0.2186, 0.7914], ["O", 0.4541, 0.1207, 0.9515], ["Al", 0.5986, 0.8133, 0.7044], ["O", 0.83, 0.651, 0.9656], ["Al", 0.9954, 0.729, 0.84], ["O", 0.4708, 0.1175, 0.6631], ["O", 0.4283, 0.4377, 0.616], ["O", 0.1604, 0.8728, 0.6223], ["O", 0.1188, 0.4693, 0.7298], ["O", 0.8832, 0.1763, 0.6198], ["O", 0.6872, 0.2483, 0.767], ["Al", 0.5451, 0.6709, 0.8846], ["Al", 0.5894, 0.0879, 0.6821], ["Al", 0.4986, 0.8089, 0.6415], ["O", 0.1515, 0.0272, 0.8757], ["Al", 0.8446, 0.013, 0.6346], ["Al", 0.4639, 0.5095, 0.6816], ["Al", 0.5122, 0.2956, 0.8347], ["O", 0.4488, 0.8974, 0.9587], ["O", 0.9892, 0.8136, 0.9036], ["O", 0.7459, 0.2319, 0.6734], ["Si", 0.2723, 0.4751, 0.8622], ["Al", 0.4979, 0.2745, 0.6446], ["O", 0.3292, 0.2385, 0.9646], ["Al", 0.9913, 0.8292, 0.6348], ["Al", 0.3453, 0.519, 0.6311], ["O", 0.0019, 0.0335, 0.9647], ["Al", 0.0164, 0.9353, 0.7912], ["O", 0.5523, 0.7103, 0.8487], ["O", 0.9689, 0.4537, 0.9629], ["O", 0.6736, 0.702, 0.7536], ["O", 0.8686, 0.6626, 0.6202], ["O", 0.5675, 0.91, 0.6761], ["Al", 0.2258, 0.8871, 0.7565], ["Al", 0.9974, 0.9845, 0.8987], ["Al", 0.3382, 0.9788, 0.6411], ["O", 0.7691, 0.9432, 0.8272], ["O", 0.9464, 0.4536, 0.6191], ["O", 0.5398, 0.7704, 0.9115], ["O", 0.657, 0.36, 0.6221], ["O", 0.88, 0.3002, 0.861], ["Al", 0.4861, 0.5618, 0.822], ["O", 0.4573, 0.6323, 0.6573], ["Al", 0.2435, 0.7191, 0.8428], ["O", 0.8951, 0.5838, 0.8626], ["O", 0.2049, 0.8913, 0.9626], ["O", 0.0092, 0.3934, 0.671], ["Al", 0.8223, 0.4951, 0.6345], ["O", 0.5564, 0.4781, 0.9568], ["Al", 0.2353, 0.2076, 0.8803], ["O", 0.5885, 0.6433, 0.7028], ["O", 0.0824, 0.6852, 0.7048], ["Al", 0.8423, 0.8456, 0.741], ["Al", 0.4879, 0.9714, 0.7407], ["Al", 0.5716, 0.835, 0.8227], ["O", 0.1499, 0.1511, 0.9151], ["O", 0.7992, 0.3927, 0.8154], ["O", 0.7842, 0.5233, 0.9185], ["O", 0.6715, 0.8777, 0.6232], ["O", 0.9734, 0.2719, 0.914], ["O", 0.8573, 0.9644, 0.9199], ["Al", 0.8063, 0.0399, 0.7941], ["Al", 0.5202, 0.7047, 0.7615], ["O", 0.9629, 0.7562, 0.8031], ["Si", 0.8686, 0.3827, 0.6836], ["O", 0.0989, 0.6442, 0.8199], ["O", 0.5442, 0.8486, 0.7378], ["O", 0.3921, 0.2815, 0.8628], ["O", 0.2791, 0.8464, 0.668], ["Al", 0.162, 0.1899, 0.9494], ["O", 0.4106, 0.8466, 0.8279], ["O", 0.398, 0.4988, 0.8842], ["O", 0.8478, 0.1487, 0.9618], ["O", 0.1533, 0.3112, 0.8706], ["O", 0.8998, 0.8171, 0.8535], ["O", 0.6037, 0.4029, 0.7291], ["O", 0.9292, 0.4731, 0.7709], ["O", 0.92, 0.0671, 0.6661], ["O", 0.1098, 0.7048, 0.7583], ["O", 0.6625, 0.3466, 0.9605], ["Al", 0.5237, 0.7889, 0.9457], ["O", 0.166, 0.3896, 0.6221], ["O", 0.4443, 0.651, 0.9699], ["O", 0.3023, 0.4352, 0.6978], ["O", 0.6205, 0.9764, 0.7959], ["O", 0.8554, 0.4004, 0.7176], ["O", 0.1635, 0.808, 0.8584], ["O", 0.027, 0.0351, 0.8198], ["O", 0.4768, 0.3122, 0.9152], ["Al", 0.8105, 0.4013, 0.852], ["Si", 0.9091, 0.961, 0.8434], ["Al", 0.6605, 0.576, 0.7289], ["O", 0.9509, 0.9501, 0.6187], ["Al", 0.0141, 0.6355, 0.7896], ["Al", 0.8393, 0.6493, 0.891], ["Si", 0.8487, 0.0056, 0.9505], ["O", 0.585, 0.1179, 0.7188], ["O", 0.1508, 0.9742, 0.7694], ["Al", 0.5394, 0.4088, 0.884], ["Si", 0.4847, 0.2845, 0.9472], ["O", 0.9328, 0.059, 0.8711], ["O", 0.3225, 0.6803, 0.7029], ["O", 0.0125, 0.9271, 0.7183], ["Si", 0.3464, 0.9553, 0.9441], ["O", 0.3635, 0.1449, 0.6219], ["O", 0.5028, 0.3937, 0.667], ["O", 0.8462, 0.5054, 0.6696], ["O", 0.4585, 0.9406, 0.6227], ["Al", 0.0151, 0.5379, 0.7373], ["O", 0.699, 0.8797, 0.9636], ["Al", 0.1677, 0.8886, 0.8893], ["O", 0.3647, 0.676, 0.6171], ["O", 0.8446, 0.6781, 0.7264], ["Si", 0.2522, 0.7761, 0.698]]}, "definitions": "The barrier for holes is the channel's valence edge less the insulator's, and that for electrons is the insulator's conduction edge less the channel's. By our own rule, the glass's valence edge passes over one filled level for every 20 anions, which in oxides usually puts it 0.2 to 0.7 eV under the highest, and with nitrogen can put it further. Its conduction edge passes over up to as many empty levels that are spread over fewer than ten atoms.", "notes_on_the_results": {"known_limit": "Against 12 measured cases on GaN and SiC, ten of this method's conduction edges were within about 0.8 eV, as often high as low. MgO's was about 3 eV too low, and that of an oxide of Al and Ti 1.5 eV too high. So a change in the barrier for electrons between insulators was no better than predicting none. "}, "run_times": ["r²SCAN and HSE06 on the channel's crystal (4 atoms): 11 s on 16 vCPUs (Intel Xeon).", "melt, quench and vibrations of the glass with PET-MAD, 6 runs (117 atoms): 1,820 to 1,961 s each on 4 vCPUs (AMD EPYC).", "r²SCAN relaxation of the glass in the DFT code, 6 runs (117 atoms): 81 to 266 s each on 16 vCPUs (AMD EPYC).", "levels of the glass in the DFT code, once with HSE06 and twice with dielectric-dependent PBE0, 6 runs (117 atoms): 115 to 319 s each on 16 vCPUs (AMD EPYC).", "melt and quench of the insulator on the channel with PET-MAD, 10 runs (307 atoms): 1,272 to 2,550 s each on 16 vCPUs (AMD EPYC).", "r²SCAN relaxation of the stack in the DFT code, 10 runs (397 atoms): 247 to 591 s each on 16 vCPUs (AMD EPYC, Intel Xeon)."]}